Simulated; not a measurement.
{"formula": "Hf5ZrFe4", "space_group": "P4/mmm", "property": "Bader charges", "method": {"name": "r²SCAN, with Bader's analysis of the density", "program": "our DFT code", "known_error": "In our tests on over 100 crystals, our DFT code's and VASP's mean charges of an element differed by 0.01 e in the median, and by about 0.3 e at most, in perchlorates, where our DFT code's match a calculation with all the electrons."}, "notes": ["Sites are numbered by element in the order of the structure's list, and are given only where an element's atoms differ by 0.05 e or more.", "A Bader charge is not an oxidation state: in a salt it's usually smaller, and in an alloy it also counts how the atoms share the space.", "Our own script averages the atoms' charges, and gives any maximum of the density on a bond between two like atoms of a non-metal or metalloid to those atoms.", "Electrons between the atoms, as in an electride, count as an atom's unless the density has a maximum there.", "The values leave out spin–orbit coupling.", "The remaining notes are on the crystal's structure and ground state.", "r²SCAN puts the magnetic metals Cr, Fe and Co too low in energy beside many of their compounds, so one that has been made can seem unstable, most of all where that element is among its competing phases.", "r²SCAN can give a metal moments that are too large, or that the real one lacks, and can choose the wrong order."], "values": {"mean_charges_e": {"Hf": 1.04, "Zr": 0.09, "Fe": -1.32}, "charges_of_unlike_sites_e": {"Hf1": 1.27, "Hf2": 1.26, "Hf3": 0.7, "Fe1": -1.29, "Fe2": -1.36}, "mean_basin_volumes_Å3": {"Hf": 15.6, "Zr": 21.5, "Fe": 17.5}}, "structure": {"cell": {"a": 3.174, "c": 16.811}, "sites": [["Hf", "1a", 0, 0, 0], ["Hf", "2g", 0, 0, 0.1841], ["Hf", "2g", 0, 0, 0.3674], ["Zr", "1d", 0.5, 0.5, 0.5], ["Fe", "2h", 0.5, 0.5, 0.0926], ["Fe", "2h", 0.5, 0.5, 0.2784]], "relaxed_in": "r²SCAN", "starting_structure": "a calculated one from the Alexandria database"}, "ground_state": {"method": "r²SCAN", "program": "our DFT code", "energy_above_hull_meV_per_atom": 78, "magnetic_order": "antiferromagnetic"}, "run_times": {"this_property": ["Our DFT code, r²SCAN single point with Bader charges (20 atoms, 256 k-points, spin-polarised): 75 s on 16 vCPUs (AMD EPYC)."]}}